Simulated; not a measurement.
{"formula": "Ag2TcCl6", "space_group": "R-3", "property": "magnetic ground state among collinear orders", "method": {"name": "r²SCAN+rVV10", "program": "dft", "known_error": "On insulators without a U in our tests, it told rightly whether a magnet has a net moment or is an antiferromagnet in 124 of 135, missed measured ordered moments by 0.4 μB on average, and gave an order to 9 of 22 that really have none. Its competing phases and elements may have used any of our builds. Put on one zero, their energies agreed within 0.13 meV per atom in nine of ten, but about one magnetic run in fifty ended in another state."}, "notes": ["The moments are spins alone, and a site's is that within a sphere whose radius is about 0.4 of its atom's shortest bond. That holds only a third to three quarters of a 4d or 5d ion's spin.", "Without a U, the gap in r²SCAN+rVV10 of a compound with moments on an open d shell can be several times too narrow."], "caution": "Some of these results are doubtful; see the notes after them.", "values": {"magnetic_order": "antiferromagnetic", "kind_of_order_is_decided_in_this_method": true, "net_moment_μB_per_formula_unit": 0.0, "site_moments_μB": {"Tc": [2.0, -2.0], "Cl": [0.04, -0.04]}, "list_of_orders": [{"order": "the ground state's order (spins opposed in 2/3 of the Tc–Tc pairs at 6.48 Å and 2/3 at 6.71 Å)", "energy_meV_per_magnetic_atom": -15.8}, {"order": "spins opposed in 2/3 of the Tc–Tc pairs at 6.48 Å and 1/3 at 6.71 Å", "energy_meV_per_magnetic_atom": -12.7}, {"order": "spins opposed in none of the Tc–Tc pairs at 6.48 Å and all at 6.71 Å", "energy_meV_per_magnetic_atom": -9.4}, {"order": "parallel spins", "energy_meV_per_magnetic_atom": 0}]}, "structure": {"cell": {"a": 6.478, "c": 16.683}, "sites": [["Ag", "6c", 0, 0, 0.231], ["Tc", "3a", 0, 0, 0], ["Cl", "18f", 0.0508, 0.3197, 0.0816]], "relaxed_in": "r²SCAN+rVV10", "starting_structure": "a calculated one, made by putting other elements into a structure from the Materials Project or the Crystallography Open Database and relaxing it with the learned potential PET-OMat"}, "ground_state": {"method": "r²SCAN+rVV10", "program": "dft", "energy_above_hull_meV_per_atom": 0}, "notes_on_the_results": {"notes": ["By their coarse meshes of k-points, the list's energies can be several meV off.", "The crystal's relaxation moved far from the starting structure.", "Spins are opposed in 2/3 of the Tc–Tc pairs at 6.48 Å and in 2/3 at 6.70 Å. The spins form alternating (012) layers, 4.7 Å apart. With its spins parallel, the net moment is 3.00 μB per formula unit, which counts the spin outside the spheres too.", "This is the lowest state found from nine collinear starts. The list's distances and energies, per Tc, are from rougher runs with fewer k-points, on the structure relaxed from parallel spins. With the two compared states relaxed and with the full k-points, this state lies 15.9 meV per Tc below parallel spins. The list leaves out the state without moments, which lies at +1252.", "In its magnetic order, a distortion strains the crystal by up to 0.2% and shifts atoms by up to 0.01 Å, which is averaged out in the structure that is given."]}}